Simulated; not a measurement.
{"formula": "ZrNbO4F", "space_group": "P222_1", "property": "elastic stiffness", "method": {"name": "r²SCAN, from the stresses under strains of about 1% with the atoms relaxed, at 0 K", "program": "dft", "known_error": "In our tests of r²SCAN on semiconductors and insulators without moments, the bulk modulus was typically 6% from the measured one (167 crystals), and the shear modulus 4%, mostly too high (57)."}, "notes": ["The constants are the independent ones, in Voigt's notation, with x along a and y in the plane of a and b.", "The first three moduli are a polycrystal's, as Hill's means of Reuss's and Voigt's bounds, and they give the sound speeds and the Debye temperature. The hydrostatic bulk modulus is a single crystal's, in the limit of zero pressure. The minimum conductivity is Cahill's estimate of what vibrations alone would carry in the same solid fully disordered, at high temperature, and isn't the crystal's.", "An elastically stable crystal can still have unstable vibrations.", "The remaining notes are on the crystal's structure and ground state.", "In a wide-gap oxide of Ti, V, Nb, Ta, Mo or W, the gap in r²SCAN is typically 0 to 15% below the measured edge of absorption, by our tests."], "values": {"bulk_modulus_GPa": 153, "shear_modulus_GPa": 68.1, "young_modulus_GPa": 178, "poisson_ratio": 0.31, "elastically_stable": true, "elastic_constants_GPa": {"C11": 271, "C12": 61.7, "C13": 60.1, "C22": 378, "C23": 132, "C33": 251, "C44": 84.1, "C55": 38.9, "C66": 40.2}, "density_g_per_cm3": 4.75, "hydrostatic_bulk_modulus_GPa": 149, "bulk_modulus_bounds_GPa": [149, 156], "shear_modulus_bounds_GPa": [60.6, 75.7], "universal_anisotropy_index": 1.3, "bulk_over_shear_modulus": 2.24, "young_moduli_along_x_y_z_GPa": [253, 305, 199], "linear_compressibilities_along_x_y_z_per_TPa": [2.82, 1.26, 2.65], "longitudinal_sound_speed_km_per_s": 7.15, "transverse_sound_speed_km_per_s": 3.79, "mean_sound_speed_km_per_s": 4.23, "debye_temperature_K": 531, "minimum_lattice_thermal_conductivity_W_per_m_K": 1.5}, "structure": {"cell": {"a": 4.147, "b": 6.215, "c": 7.241}, "sites": [["Zr", "2c", 0, 0.4548, 0.25], ["Nb", "2a", 0.9051, 0, 0], ["O", "2a", 0.4809, 0, 0], ["O", "2c", 0, 0.1103, 0.25], ["O", "4e", 0.0151, 0.3097, 0.5554], ["F", "2d", 0.5, 0.4361, 0.25]], "relaxed_in": "r²SCAN", "starting_structure": "a calculated one, made by putting other elements into a structure from the Materials Project or the Crystallography Open Database and relaxing it with the learned potential PET-OMat"}, "ground_state": {"method": "r²SCAN", "program": "dft", "energy_above_hull_meV_per_atom": 37, "magnetic_order": "none"}, "run_times": {"this_property": ["r²SCAN relaxation in a fixed cell for the elastic constants, 7 runs (14 atoms, 108 k-points): from 8 s (3 steps) to 20 s (6 steps) on 16 vCPUs, summing to 1.7 min."]}}